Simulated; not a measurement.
{"formula": "CsAgO2", "space_group": "Cmcm", "property": "Bader charges", "method": {"name": "r²SCAN, with Bader's analysis of the density", "program": "our DFT code", "known_error": "In our tests on over 100 crystals, our DFT code's and VASP's mean charges of an element differed by 0.01 e in the median, and by about 0.3 e at most, in perchlorates, where our DFT code's match a calculation with all the electrons."}, "notes": ["A Bader charge is not an oxidation state: in a salt it's usually smaller, and in an alloy it also counts how the atoms share the space.", "Our own script averages the atoms' charges, and gives any maximum of the density on a bond between two like atoms of a non-metal or metalloid to those atoms.", "The remaining notes are on the crystal's structure and ground state.", "In our tests on oxides and fluorides of Cu or Ag that is beyond divalent, the gap in r²SCAN was typically 45 to 65% narrower than HSE06's, which may itself be too wide."], "values": {"mean_charges_e": {"Cs": 0.87, "Ag": 1.09, "O": -0.98}, "mean_basin_volumes_Å3": {"Cs": 36.6, "Ag": 19.4, "O": 16.6}}, "structure": {"cell": {"a": 5.099, "b": 12.719, "c": 5.965}, "sites": [["Cs", "4c", 0, 0.1956, 0.25], ["Ag", "4c", 0, 0.4976, 0.25], ["O", "8f", 0, 0.395, 0.5048]], "relaxed_in": "r²SCAN", "starting_structure": "a calculated one from the Materials Project"}, "ground_state": {"method": "r²SCAN", "program": "our DFT code", "energy_above_hull_meV_per_atom": 0, "magnetic_order": "none"}, "notes_on_the_results": {"notes": ["The basins leave out 8% of the cell, where the density is under 0.001 electrons per bohr³."]}, "run_times": {"this_property": ["Our DFT code, r²SCAN single point with Bader charges (8 atoms, 200 k-points): 18 s on 4 vCPUs (Intel Xeon)."]}}